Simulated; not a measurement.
{"formula": "FrCeAuTe3", "space_group": "Cmcm", "property": "Mössbauer parameters", "of": {"nucleus": "197Au"}, "method": {"name": "r²SCAN+rVV10", "program": "dft", "known_error": "Those of linear gold(I) were 11 to 38% too small, and those of square-planar gold(III) up to 1.9 mm/s off, most of all where the measured one is near zero."}, "notes": ["Spin–orbit coupling is left out, which can move the gradients at and beside Ce, Au and Te. In our tests it moved some heavy elements' by next to nothing, and Bi's in Bi₂Se₃ by over half.", "The remaining notes are on the crystal's structure and ground state.", "Nearly all the compounds of Fr from which the hull is built are copies of like elements' compounds, so a missing competing phase is likelier than usual.", "r²SCAN leaves the 4f electron of trivalent Ce at the Fermi level, which can make an insulator a metal. A partly filled 4f shell has several states in r²SCAN, and a calculation can end in one that is up to 0.1 eV per atom above the lowest.", "Without spin–orbit coupling, a narrow gap in r²SCAN+rVV10 of a compound of Sb, Te, Hg or Tl can be too wide as well as too narrow.", "With spin–orbit coupling a gap in r²SCAN+rVV10 is usually too narrow, so it needn't be nearer the real one than the gap without."], "caution": "The crystal's structure or ground state is in some doubt; see the notes after the results.", "structure": {"cell": {"a": 4.436, "b": 17.082, "c": 11.468}, "sites": [["Fr", "4c", 0, 0.2519, 0.25], ["Ce", "4a", 0, 0, 0], ["Au", "4c", 0, 0.5373, 0.25], ["Te", "4c", 0, 0.9371, 0.25], ["Te", "8f", 0, 0.3771, 0.5481]], "relaxed_in": "r²SCAN+rVV10", "starting_structure": "a guess, made by putting other elements into another crystal's structure, with its cell estimated from like compounds, by learned potentials and a fit to DFT's volumes"}, "values": {"sites": {"Au": {"isomer_shift_mm_per_s": null, "quadrupole_splitting_mm_per_s": -0.54, "Vzz_1e21_V_per_m2": -5.05, "asymmetry": 0.18, "Vzz_axis": "along c"}}}, "ground_state": {"method": "r²SCAN+rVV10", "program": "dft", "energy_above_hull_meV_per_atom": 5, "magnetic_order": "none"}, "notes_on_the_results": {"notes": ["The parameters are for atoms at rest. Velocities are for the γ ray of 77.3 keV. The splitting has the sign of eQVzz, for the ground level's tabulated quadrupole moment Q of +547 mb (Stone, IAEA, INDC(NDS)-0833, 2021).", "At Au the isomer shift comes out as −0.23 mm/s.", "By Löwdin's projections in the DFT code, Au's d orbitals hold 9.73 electrons, and dxy + dx²−y² − (dxz + dyz)/2 − dz² is +0.05, with z along the axis of Vzz. These counts move charge from anions to cations, so they compare only between sites with like neighbours, and to about 0.03 electron. A positive imbalance makes Vzz more positive, but uneven p orbitals, which aren't counted, often outweigh it.", "The isomer shift is against a source in Pt, from the density at the nucleus by a straight line that is fitted to the measured shifts of 12 sites. It misses those by nearly a fifth of their range, so the shift isn't given as a value.", "The remaining notes are on the crystal's structure and ground state.", "Its Ce comes out tetravalent, with no moment, which is doubtful in a compound without N, O, F or Cl: in our tests Ce was trivalent in all 30 such compounds that had a gap and a measured structure, though most of their formulas ask for that. So the real crystal, if it exists, may have moments on Ce, and then a narrower gap or none, whatever the method's usual error."]}, "run_times": {"this_property": ["r²SCAN+rVV10 single point with electric field gradients (12 atoms, 120 k-points): 1.8 min on 4 vCPUs (Intel Xeon).", "r²SCAN+rVV10 single point (12 atoms, 120 k-points): 2.8 min on 4 vCPUs (Intel Xeon).", "Together these used 18 vCPU-minutes."]}}